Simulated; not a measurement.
{"formula": "CsAgZnCl4", "space_group": "P2_1/m", "property": "spin–orbit splittings at the band edges", "method": {"name": "r²SCAN with spin–orbit coupling", "program": "dft", "known_error": "In our tests on 11 semiconductors with no atom heavier than tellurium, r²SCAN's split-off energies were typically 5% under the measured ones (in Carrier and Wei, arXiv:cond-mat/0403409), while its gaps are usually too narrow, and its spin splittings have had only one test against measurement (Sakano et al., arXiv:1205.3005)."}, "notes": ["The bands, and so the gap, were made self-consistent with spin–orbit coupling, with no atom moved.", "The crystal has an inversion, which with time reversal keeps every level twofold, so no band's spins are split.", "Coordinates of k are in the reciprocal axes of the conventional cell.", "The remaining notes are on the crystal's structure and ground state.", "r²SCAN+rVV10 puts Cu's and Ag's filled d levels too high, so such a compound's gap is typically 1 to 2 eV too narrow, and can close."], "structure": {"cell": {"a": 5.999, "b": 7.106, "c": 9.524, "beta": 111.19}, "sites": [["Cs", "2e", 0.1739, 0.25, 0.4072], ["Ag", "2e", 0.3518, 0.25, 0.9863], ["Zn", "2e", 0.6709, 0.25, 0.8047], ["Cl", "2e", 0.7953, 0.25, 0.6099], ["Cl", "2e", 0.9577, 0.25, 0.0324], ["Cl", "4f", 0.418, -0.0001, 0.7827]], "relaxed_in": "r²SCAN+rVV10", "starting_structure": "a calculated one from the Alexandria database"}, "values": {"r²SCAN_gap_without_the_coupling_eV": 3.6, "r²SCAN_gap_with_the_coupling_eV": 3.58, "valence_top_at": "zone-boundary point k = (0, 0, 0.5)", "conduction_bottom_at": "Γ", "valence_spin_splitting_meV": 0, "valence_spin_splitting_coefficient_α_eV_Å": 0, "conduction_spin_splitting_meV": 0, "conduction_spin_splitting_coefficient_α_eV_Å": 0}, "ground_state": {"method": "r²SCAN+rVV10", "program": "dft", "energy_above_hull_meV_per_atom": 19, "magnetic_order": "none"}, "notes_on_the_results": {"notes": ["Without the coupling, neither edge is a threefold level that lies clear of the other bands, so no split-off energy is given."]}, "run_times": {"this_property": ["r²SCAN single point (14 atoms, 24 k-points): 19 s on 4 vCPUs (Intel Xeon).", "r²SCAN single point (14 atoms, 112 k-points): 5 s on 16 vCPUs (AMD EPYC).", "r²SCAN single point with band energies (14 atoms, 24 k-points, bands at 86 k-points): 7 s on 16 vCPUs (AMD EPYC).", "r²SCAN single point with band energies (14 atoms, 24 k-points, bands at 22 k-points): 23 s on 4 vCPUs (Intel Xeon).", "r²SCAN+SOC single point with band energies (14 atoms, 24 k-points, with a search for the band edges over many further k-points): 9 s on 16 vCPUs (AMD EPYC).", "Together these used 8.4 vCPU-minutes."]}}